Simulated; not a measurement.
{"formula": "Sr6BiFe(BO3)6", "space_group": "R-3", "property": "band gap and magnetic moments under pressure", "method": {"name": "r²SCAN+U (U = 2.5 eV on Fe), from cells of slightly less and more volume with the shape and atoms relaxed, at 0 K", "program": "dft", "known_error": "In our tests of r²SCAN on nine mostly stiff crystals without moments, the gap's dE/d ln V was on average 1.0 eV from the measured one and its dE/dP 7 meV per GPa, though a soft crystal's error per GPa can be many times that, and those tests say nothing of a magnet's slopes."}, "notes": ["The slopes leave out spin–orbit coupling, which can change them.", "The remaining notes are on the crystal's structure and ground state.", "In our tests on oxides, the gap in r²SCAN with a U missed measured ones by 0.5 eV on average, and was about as often too wide as too narrow.", "r²SCAN+U can choose the wrong magnetic order, or give one to a crystal that really has none."], "caution": "The crystal's structure or ground state is in some doubt; see the notes after the results.", "structure": {"cell": {"a": 12.272, "c": 9.237}, "sites": [["Sr", "18f", 0.0428, 0.4706, 0.3056], ["Bi", "3a", 0, 0, 0], ["Fe", "3b", 0, 0, 0.5], ["B", "18f", 0.0573, 0.1951, 0.2435], ["O", "18f", 0.004, 0.2613, 0.1915], ["O", "18f", 0.0349, 0.8678, 0.156], ["O", "18f", 0.0433, 0.1588, 0.3876]], "relaxed_in": "r²SCAN+U (U = 2.5 eV on Fe)", "starting_structure": "a calculated one from the Materials Cloud three-dimensional crystals database, as copied in the data set Massive Atomic Diversity"}, "values": {"gap_slope_with_pressure_meV_per_GPa": -22.2, "gap_slope_with_log_volume_eV": 1.82, "least_direct_gap_slope_with_log_volume_eV": 1.78, "log_moment_slope_with_log_volume": 0.01, "hydrostatic_bulk_modulus_GPa": 81.9}, "ground_state": {"method": "r²SCAN+U", "program": "dft", "energy_above_hull_meV_per_atom": 0, "band_gap_eV": 2.39, "band_gap_with_spin_orbit_eV": 2.34, "magnetic_order": "ferromagnetic", "kind_of_order_is_decided_in_this_method": false}, "notes_on_the_results": {"notes": ["With 2% less and more volume (steps of 0.02 in ln V), and the shape and atoms relaxed, in the same magnetic order, the pressure changes by +1.75 and −1.53 GPa, which is a bulk modulus of 81.9 GPa. Each 1% of volume changes a by 0.41% and c by 0.18%.", "The r²SCAN+U gap changes by −38 meV when squeezed and by +35 meV when stretched, so dE/d ln V is 1.82 eV and dE/dP is −22.2 meV per GPa.", "The least direct gap changes by −37 meV when squeezed and by +34 meV when stretched, so its dE/d ln V is 1.78 eV and its dE/dP is −21.7 meV per GPa.", "The integral of the spin density's size, which is 0.16 μB per atom, changes by −0.02% when squeezed and by +0.02% when stretched, so d ln m/d ln V is 0.01. The net moment doesn't change.", "The remaining notes are on the crystal's structure and ground state.", "The magnetic order is undecided, since the lowest states are too close to rank with confidence. The spins lie 7.7 Å or more apart and hardly couple, so they would be paramagnetic at all but the lowest temperatures."]}, "run_times": {"this_property": ["r²SCAN+U relaxation in a fixed cell, 5 runs (32 atoms, 100 k-points, spin-polarised): from 35 s (4 steps) to 56 s (5 steps) on 16 vCPUs (AMD EPYC), summing to 3.5 min.", "r²SCAN+U single point with band energies, 3 runs (32 atoms, 100 k-points, spin-polarised): from 25 s (bands at 18 k-points) to 34 s (bands at 32 k-points) on 16 vCPUs (AMD EPYC), summing to 88 s.", "Together these used 80 vCPU-minutes."]}}